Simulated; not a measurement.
{"formula": "AgBiMo2O8", "space_group": "I-4m2", "property": "electric field gradients and quadrupole couplings", "method": {"name": "r²SCAN", "program": "dft", "known_error": "In our tests on 74 crystals, 83 quadrupole couplings of various elements lay typically 10% from the measured ones, and within 25% four times in five, though small ones can be far off."}, "notes": ["The gradients are for atoms at rest. Vzz is the tensor's principal value of largest size. A coupling is the size of eQVzz/h, for the isotope's tabulated quadrupole moment Q (Stone, IAEA, INDC(NDS)-0833, 2021, and for Bi arXiv:2503.19488). A site's number counts its element's sites in the structure's order. The gradients are calculated with harder PAW data than usual, which can change the gradients at elements other than Bi by about a tenth.", "Spin–orbit coupling is left out, which can move the gradients at and beside Bi. In our tests it moved some heavy elements' by next to nothing, and Bi's in Bi₂Se₃ by over half.", "The remaining notes are on the crystal's structure and ground state.", "r²SCAN puts Cu's and Ag's filled d levels too high, so such a compound's gap is typically 0.8 to 1.5 eV too narrow, and can close.", "With spin–orbit coupling a gap in r²SCAN is usually too narrow, so it needn't be nearer the real one than the gap without."], "values": {"sites": {"Ag": {"Vzz_1e21_V_per_m2": 5.67, "asymmetry": 0.0}, "Bi": {"Vzz_1e21_V_per_m2": 9.27, "asymmetry": 0.0, "Vzz_axis": "along c", "isotope": "209Bi", "quadrupole_coupling_size_MHz": 94.6, "highest_NQR_line_MHz": 15.8}, "Mo1": {"Vzz_1e21_V_per_m2": 3.48, "asymmetry": 0.0, "isotope": "95Mo", "quadrupole_coupling_size_MHz": 1.85, "highest_NQR_line_MHz": 0.556}, "Mo2": {"Vzz_1e21_V_per_m2": -6.66, "asymmetry": 0.0, "isotope": "95Mo", "quadrupole_coupling_size_MHz": 3.54, "highest_NQR_line_MHz": 1.06}, "O1": {"Vzz_1e21_V_per_m2": 4.03, "asymmetry": 0.27, "isotope": "17O", "quadrupole_coupling_size_MHz": 2.5, "highest_NQR_line_MHz": 0.738}, "O2": {"Vzz_1e21_V_per_m2": -2.74, "asymmetry": 0.31, "isotope": "17O", "quadrupole_coupling_size_MHz": 1.69, "highest_NQR_line_MHz": 0.499}}}, "structure": {"cell": {"a": 7.449, "c": 6.644}, "sites": [["Ag", "2a", 0, 0, 0], ["Bi", "2c", 0, 0.5, 0.25], ["Mo", "2b", 0, 0, 0.5], ["Mo", "2d", 0, 0.5, 0.75], ["O", "8i", 0.1946, 0, 0.6519], ["O", "8i", 0.3165, 0, 0.0795]], "relaxed_in": "r²SCAN", "starting_structure": "a calculated one from the Alexandria database"}, "ground_state": {"method": "r²SCAN", "program": "dft", "energy_above_hull_meV_per_atom": 61, "magnetic_order": "none"}, "notes_on_the_results": {"notes": ["By Löwdin's projections, Bi's p orbital along the axis of Vzz holds 0.45 electrons, and the two across it 0.47 each on average. These counts move charge from anions to cations, so they compare only between sites with like neighbours, and to about 0.03 electron. In our tests an imbalance of under 0.2 electron followed the gradient poorly.", "The remaining notes are on the crystal's structure and ground state.", "The crystal lies 61 meV per atom above another structure of this formula, one from OQMD in space group I-4."]}, "run_times": {"this_property": ["r²SCAN single point with electric field gradients (12 atoms, 6×6×6 k-mesh, 800 eV cutoff): 26 s on 4 vCPUs (AMD EPYC).", "r²SCAN single point (12 atoms, 6×6×6 k-mesh): 17 s on 4 vCPUs (AMD EPYC).", "Together these used 2.9 vCPU-minutes."]}}